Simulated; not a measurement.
{"formula": "ZnCo3(P2O7)2", "space_group": "P2_1/c", "property": "band gap", "method": {"name": "HSE06, without phonons or spin–orbit coupling", "program": "dft", "known_error": "In our tests on 44 magnetic insulators of 3d metals, HSE06 missed the measured gap, mostly an edge of absorption, by 0.7 eV on average, and was usually too wide."}, "notes": ["Excitations within a partly filled d shell can absorb light far below this gap.", "Coordinates of k are in the reciprocal axes of the conventional cell.", "The remaining notes are on the crystal's structure and ground state.", "r²SCAN+U can choose the wrong magnetic order, or give one to a crystal that really has none."], "structure": {"cell": {"a": 7.283, "b": 7.283, "c": 9.687, "beta": 114.02}, "sites": [["Zn", "2a", 0, 0, 0], ["Co", "2b", 0.5, 0, 0], ["Co", "4e", 0.3159, 0.1269, 0.4771], ["P", "4e", 0.0865, 0.0995, 0.6954], ["P", "4e", 0.3618, 0.7011, 0.184], ["O", "4e", 0.1229, 0.2483, 0.5988], ["O", "4e", 0.1272, 0.5599, 0.8316], ["O", "4e", 0.1596, 0.5906, 0.1515], ["O", "4e", 0.2176, 0.1265, 0.8657], ["O", "4e", 0.2955, 0.618, 0.5988], ["O", "4e", 0.4768, 0.5848, 0.116], ["O", "4e", 0.4681, 0.7122, 0.3555]], "relaxed_in": "r²SCAN+U (U = 2.3 eV on Co)", "starting_structure": "a calculated one from the Materials Project"}, "values": {"band_gap_eV": 4.37, "gap_type": "direct", "valence_top_at": "zone-boundary point k = (0, 0.5, 0.5)", "conduction_bottom_at": "zone-boundary point k = (0, 0.5, 0.5)", "least_direct_gap_eV": 4.37, "sizes_of_the_largest_moments_within_atomic_spheres_μB": {"Co": 2.63}}, "ground_state": {"method": "r²SCAN+U", "program": "dft", "energy_above_hull_meV_per_atom": 51, "band_gap_eV": 3.23, "magnetic_order": "antiferromagnetic"}, "notes_on_the_results": {"notes": ["The valence bands are as high at the zone-boundary point k = (0.5, 0.5, −0.5), to within 0.01 eV."]}, "run_times": {"this_property": ["HSE06 single point with band energies (44 atoms, 18 k-points, bands at 8 k-points, spin-polarised): 3.3 min on 32 vCPUs (Intel Xeon)."]}}